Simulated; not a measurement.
{"formula": "Ni3P", "space_group": "I-4", "property": "the elastic constants, and the bulk, shear and Young's moduli", "method": {"name": "small strains, starting from the crystal as relaxed in revPBE+D3", "program": "our DFT code", "run_in": "revPBE+D3", "as_run": ["Our DFT code strained the relaxed crystal, in revPBE+D3."], "in_general": "The cell is strained slightly along each independent direction, its atoms are relaxed, and the elastic constants are read from the stresses, in the ground state's own method and magnetic order. The moduli are Hill's means for a dense polycrystal at 0 K. They say how a perfect crystal gives at first, and nothing of when it yields or breaks. Our DFT code, VASP or ABINIT gives the forces and stresses, and our own scripts fit the constants to them. Outside our DFT code they also relax the atoms, and they correct VASP's stress for its cutoff."}, "notes": ["Our DFT code strained the relaxed crystal, in revPBE+D3."], "structure": {"cell": {"a": 8.794, "c": 4.307}, "sites": [["Ni", "8g", 0.0324, 0.1348, 0.2267], ["Ni", "8g", 0.0771, 0.6119, 0.0099], ["Ni", "8g", 0.1696, 0.7202, 0.4943], ["P", "8g", 0.0476, 0.2142, 0.73]], "relaxed_in": "revPBE+D3", "starting_structure": "a measured one from the Crystallography Open Database"}, "values": {"bulk_modulus_in_GPa": 220, "shear_modulus_in_GPa": 73, "Young's_modulus_in_GPa": 196}, "notes_on_the_results": {"notes": ["Elastic constants in GPa (atoms relaxed under strains of about 2%, x along a and y in the plane of a and b): C₁₁ = 295, C₁₂ = 192, C₁₃ = 173, C₃₃ = 316, C₄₄ = 75.4, C₆₆ = 97.1, C₁₆ = −1.3.", "A polycrystal, by Hill's mean: bulk modulus 220 GPa, shear modulus 72.7 GPa, Young's modulus 196 GPa, Poisson's ratio 0.35."]}, "run_times": {"this_calculation": ["Our DFT code, revPBE+D3 relaxation in a fixed cell for the elastic constants, 4 runs (16 atoms, 14×14×14 k-mesh, 5 steps): 8.8 to 32 min each on 16 vCPUs, summing to 80 min."]}}